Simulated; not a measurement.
{"material": "amorphous SiO₂/largely crystalline HfO₂ with an oxide layer of 75% Sn and 25% Y", "family": "dipole layers between amorphous silica and largely crystalline hafnia", "design": {"dopant": "Sn", "codopant": "Y", "share": 25}, "added_cations_1e14_per_cm2": {"Sn": 5.44, "Y": 1.81}, "method": "Learned potentials made this structure. NEP89 quenched the two films, and PET-MAD relaxed them, and then, with every mass set to 25 u, melted the middle of the stack at 5000 K, held it at 3200 K for 4.5 ps, cooled it to 1400 K in 9 ps and then to 100 K, and relaxed it. r²SCAN at 500 eV (PAW, Γ point, dipole correction) then relaxed it for up to 12 steps, towards 0.12 eV/Å. Atoms tagged 0 stayed where the potentials put them, and those tagged 2 moved as one body. The undoped stacks' and crystalline oxides' values were calculated beforehand in the DFT code, with the same PAW files. A threshold shift is the vacuum step of a blank, which is the same stack with a layer of HfO₂, less this stack's.", "check_against_measurements": "This method missed its check: for six elements, differences between mean shifts were 0.32 V off, where 0.25 was allowed and predicting no change gives 0.44. That supports a large change's direction, and not its size. The other quantities are unchecked. No measured shift was compared for Sn. Measured with Y alone, in other stacks: −0.14 V for 0.1 nm of its oxide, and −0.22 V for 0.7 nm (Zheng et al., IEEE Transactions on Electron Devices, 2022).", "limits": "There is no silicon channel, gate metal or fixed charge, and the layer was put at the interface by hand. The potentials have no explicit long-range electrostatics. PET-MAD's energies favour large dipoles more than r²SCAN's do, so it probably exaggerates differences between layers. The slab's free faces can set its gap. The melt's height is fixed by an assumed volume for each oxide, which the added thickness mostly repeats.", "note": "This is one small glass. Its step scatters from glass to glass by 0.6 to 1.2 V, depending on the layer, so only the mean of many is a prediction. A state's shares are as the DFT code divides it among the atoms, and another division would give other shares.", "zero_of_the_shifts": "The blank only adds HfO₂ to HfO₂, which should shift nothing, yet its vacuum step lies 0.26 ± 0.05 V from that of the stack with no layer, for an unknown cause. So the zero of these shifts is unsure by about that much, and those from the blank were mostly more negative than the measured ones. This layer's mean shift is negative from the blank and positive from the stack with no layer, so the calculation doesn't show which way it moves a threshold.", "threshold_shift_of_all_cells_V": {"mean": -0.056, "standard_error": 0.067, "cells": 123, "mean_from_the_stack_with_no_layer": 0.187}, "r2SCAN": {"vacuum_step_hafnia_less_silica_eV": -0.647, "slab_gap_eV": 2.913, "highest_filled_state_shares": {"O": 0.96, "Si": 0.0, "Hf": 0.04, "Y": 0.0, "Sn": 0.0}, "lowest_empty_state_shares": {"O": 0.61, "Si": 0.01, "Hf": 0.05, "Y": 0.02, "Sn": 0.32}, "threshold_shift_V": -1.03, "largest_force_left_eV_per_angstrom": 0.207, "dopants": {"Sn": {"effective_coordination_number": 5.01, "oxygen_bond_angstrom": 2.025, "share_of_its_oxygens_on_Si": 0.12, "share_of_its_oxygens_on_Hf": 0.75}, "Y": {"effective_coordination_number": 5.45, "oxygen_bond_angstrom": 2.304, "share_of_its_oxygens_on_Si": 0.2, "share_of_its_oxygens_on_Hf": 0.7}}, "Si_O_Si_bridges": 46, "oxygens_on_one_Si": 4, "O_O_bonds": 0}, "structure_from_the_learned_potentials": {"cell_angstrom": [10.5, 10.5, 29.0], "elements": "O O O O Si O O Si Si Si O O Si O O O O Si Si O O O O O Si Si O Si O O O O O Si Si Si O Si Si Si Si O O O O O O Si O O O O O O O O O O Si Si Si O O Si O O Si O O O Si O O O Hf O O Hf O O O Hf O O Hf O Hf Hf O O O O Hf Hf Hf O O O Hf Hf O O O O O O O Hf Hf Hf Hf O O Hf Hf O O O O Hf O O Hf Hf O Hf O Hf O O O Hf O O O O O O Hf O O O O O Y O O O O O O Sn O Sn Sn O O O O O Y O O Sn Sn O Sn", "tags": "01001011111001110110111010011010100000000111001001101010000100000110111021211212122221222112111221122222221111111222111112112112121212122222121111111111111111111111111", "positions_angstrom": [[6.782, 2.084, 7.304], [9.696, 8.365, 10.479], [2.41, 1.189, 8.102], [6.141, 0.869, 5.065], [1.886, 6.886, 11.576], [6.708, 7.78, 6.333], [5.816, 10.219, 11.773], [10.428, 0.866, 11.301], [10.357, 5.295, 9.615], [6.58, 8.688, 11.868], [2.227, 3.464, 11.91], [4.824, 8.987, 5.186], [7.979, 6.825, 6.751], [0.261, 6.981, 18.331], [5.097, 5.9, 9.705], [1.006, 6.189, 10.378], [10.348, 5.186, 7.986], [2.436, 0.314, 9.481], [8.529, 7.52, 9.711], [9.706, 1.882, 7.707], [1.359, 0.798, 10.57], [9.792, 7.678, 13.263], [8.902, 5.961, 10.041], [5.014, 4.557, 7.502], [5.132, 0.897, 10.852], [10.426, 5.354, 6.371], [1.465, 5.712, 5.919], [0.573, 3.59, 11.765], [2.172, 9.282, 9.089], [2.702, 5.34, 8.197], [0.13, 3.799, 10.199], [10.083, 3.88, 5.815], [10.464, 2.151, 12.245], [9.359, 0.531, 8.541], [7.016, 2.098, 5.692], [4.957, 0.007, 5.793], [5.346, 5.989, 5.243], [6.513, 0.741, 8.162], [1.21, 9.049, 7.825], [5.143, 7.518, 5.853], [9.977, 2.309, 6.161], [7.242, 8.267, 10.419], [10.071, 10.142, 12.359], [10.245, 4.7, 12.561], [9.336, 6.486, 5.876], [7.905, 10.429, 8.18], [3.839, 0.286, 10.195], [2.366, 6.455, 7.07], [0.948, 1.643, 5.826], [5.483, 1.978, 15.359], [6.15, 1.236, 9.657], [7.331, 5.355, 6.94], [1.378, 8.411, 11.794], [8.602, 1.874, 5.352], [3.804, 3.641, 9.798], [1.222, 7.476, 7.615], [6.362, 3.542, 5.291], [3.753, 7.246, 6.716], [2.174, 0.802, 6.506], [4.744, 6.292, 11.262], [5.979, 4.816, 6.221], [10.334, 9.829, 8.1], [5.356, 10.391, 7.39], [4.13, 4.898, 8.818], [1.809, 9.721, 6.477], [3.369, 7.069, 11.039], [3.782, 3.532, 11.426], [3.577, 0.885, 5.685], [9.332, 0.859, 10.124], [5.675, 7.338, 12.088], [10.296, 8.534, 11.979], [8.545, 7.534, 8.071], [7.602, 5.569, 22.109], [7.903, 4.267, 17.887], [2.35, 6.688, 22.406], [2.223, 6.826, 20.254], [1.304, 1.927, 18.111], [9.352, 1.437, 22.407], [2.558, 7.661, 17.821], [7.6, 8.095, 21.917], [4.089, 5.486, 18.803], [4.1, 4.105, 23.505], [4.092, 2.848, 21.922], [5.851, 8.061, 23.868], [2.35, 1.44, 22.407], [7.746, 6.8, 18.292], [5.853, 6.687, 22.4], [4.1, 9.354, 23.503], [2.353, 5.254, 23.935], [2.42, 2.142, 15.407], [7.357, 9.127, 13.215], [0.598, 8.095, 21.919], [7.696, 8.147, 19.802], [2.692, 0.401, 18.77], [4.263, 3.392, 19.893], [5.854, 5.253, 23.929], [0.599, 2.846, 21.924], [1.069, 9.67, 15.139], [6.023, 0.373, 14.133], [5.852, 1.437, 22.405], [9.352, 2.81, 23.877], [2.348, 8.062, 23.875], [5.851, 0.001, 23.932], [2.352, 0.003, 23.933], [4.1, 0.322, 22.113], [7.6, 2.845, 21.921], [4.054, 2.294, 18.208], [9.288, 5.519, 18.746], [7.578, 2.851, 19.678], [0.642, 2.954, 19.783], [3.947, 7.894, 19.598], [6.088, 4.34, 19.691], [4.713, 2.194, 11.77], [0.601, 9.35, 23.504], [7.602, 9.35, 23.502], [9.352, 10.5, 23.934], [4.533, 4.853, 12.042], [3.608, 10.332, 16.844], [5.847, 7.204, 20.257], [9.116, 0.229, 18.188], [9.304, 6.873, 20.342], [7.602, 0.32, 22.115], [2.113, 5.646, 18.312], [6.015, 5.659, 18.096], [9.35, 8.058, 23.872], [0.689, 8.363, 19.856], [2.526, 4.351, 16.694], [7.603, 4.103, 23.502], [5.831, 1.927, 20.333], [9.35, 5.252, 23.931], [9.381, 9.278, 16.646], [0.602, 4.102, 23.508], [2.365, 1.646, 20.334], [5.85, 2.813, 23.873], [5.223, 7.59, 17.765], [0.602, 0.319, 22.114], [0.603, 5.567, 22.115], [2.35, 2.812, 23.879], [9.353, 6.686, 22.402], [4.093, 8.097, 21.919], [9.407, 1.564, 19.96], [4.1, 5.571, 22.114], [4.064, 10.465, 13.765], [2.269, 4.175, 19.846], [7.739, 2.733, 16.13], [5.614, 4.438, 16.54], [7.29, 9.632, 18.474], [6.355, 9.709, 15.65], [9.397, 9.366, 19.778], [10.179, 4.169, 15.227], [2.411, 9.371, 20.121], [0.792, 8.389, 16.763], [0.875, 9.863, 18.216], [4.118, 3.107, 16.355], [2.733, 0.188, 15.105], [4.542, 9.83, 19.102], [0.368, 4.352, 18.102], [9.318, 4.098, 20.132], [1.899, 6.172, 13.017], [7.861, 1.19, 14.386], [9.091, 9.883, 14.568], [7.567, 1.637, 18.004], [9.704, 1.678, 16.545], [0.243, 5.834, 14.088], [5.548, 9.516, 17.408], [0.621, 6.716, 15.768], [0.779, 3.032, 16.453]]}, "structure_after_r2SCAN": {"cell_angstrom": [10.5, 10.5, 29.0], "elements": "O O O O Si O O Si Si Si O O Si O O O O Si Si O O O O O Si Si O Si O O O O O Si Si Si O Si Si Si Si O O O O O O Si O O O O O O O O O O Si Si Si O O Si O O Si O O O Si O O O Hf O O Hf O O O Hf O O Hf O Hf Hf O O O O Hf Hf Hf O O O Hf Hf O O O O O O O Hf Hf Hf Hf O O Hf Hf O O O O Hf O O Hf Hf O Hf O Hf O O O Hf O O O O O O Hf O O O O O Y O O O O O O Sn O Sn Sn O O O O O Y O O Sn Sn O Sn", "tags": "01001011111001110110111010011010100000000111001001101010000100000110111021211212122221222112111221122222221111111222111112112112121212122222121111111111111111111111111", "positions_angstrom": [[6.782, 2.084, 7.304], [9.687, 8.376, 10.41], [2.41, 1.189, 8.102], [6.141, 0.869, 5.065], [1.846, 6.858, 11.603], [6.708, 7.78, 6.333], [5.679, 10.127, 11.726], [10.408, 0.805, 11.272], [10.37, 5.26, 9.616], [6.577, 8.642, 11.844], [2.268, 3.357, 11.863], [4.824, 8.987, 5.186], [7.979, 6.825, 6.751], [-0.448, 7.088, 17.948], [5.059, 5.918, 9.705], [1.01, 6.169, 10.366], [10.348, 5.186, 7.986], [2.42, 0.299, 9.46], [8.527, 7.486, 9.703], [9.706, 1.882, 7.707], [1.335, 0.724, 10.554], [9.639, 7.458, 13.038], [8.912, 5.928, 10.036], [5.014, 4.557, 7.502], [5.138, 0.869, 10.803], [10.426, 5.354, 6.371], [1.465, 5.712, 5.919], [0.621, 3.503, 11.692], [2.194, 9.263, 9.073], [2.702, 5.34, 8.197], [0.199, 3.738, 10.122], [10.083, 3.88, 5.815], [10.493, 2.08, 12.231], [9.359, 0.531, 8.541], [7.016, 2.098, 5.692], [4.957, 0.007, 5.793], [5.346, 5.989, 5.243], [6.513, 0.741, 8.162], [1.21, 9.049, 7.825], [5.143, 7.518, 5.853], [9.977, 2.309, 6.161], [7.214, 8.206, 10.386], [9.981, 10.099, 12.305], [10.28, 4.602, 12.445], [9.336, 6.486, 5.876], [7.905, 10.429, 8.18], [3.837, 0.36, 10.115], [2.366, 6.455, 7.07], [0.948, 1.643, 5.826], [4.797, 2.083, 15.049], [6.197, 1.224, 9.666], [7.331, 5.355, 6.94], [1.311, 8.377, 11.827], [8.602, 1.874, 5.352], [3.851, 3.608, 9.773], [1.222, 7.476, 7.615], [6.362, 3.542, 5.291], [3.753, 7.246, 6.716], [2.174, 0.802, 6.506], [4.722, 6.277, 11.273], [5.979, 4.816, 6.221], [10.334, 9.829, 8.1], [5.356, 10.391, 7.39], [4.13, 4.898, 8.818], [1.809, 9.721, 6.477], [3.344, 7.053, 11.1], [3.819, 3.487, 11.398], [3.577, 0.885, 5.685], [9.308, 0.886, 10.11], [5.676, 7.293, 12.095], [10.215, 8.483, 11.947], [8.545, 7.534, 8.071], [6.906, 5.626, 21.726], [7.205, 4.355, 17.526], [1.654, 6.745, 22.022], [1.525, 6.902, 19.885], [0.569, 1.999, 17.74], [8.656, 1.494, 22.024], [1.879, 7.857, 17.589], [6.904, 8.152, 21.534], [3.379, 5.595, 18.372], [3.404, 4.162, 23.122], [3.396, 2.905, 21.539], [5.154, 8.118, 23.485], [1.654, 1.496, 22.024], [7.062, 6.879, 17.912], [5.156, 6.744, 22.017], [3.403, 9.411, 23.12], [1.657, 5.311, 23.552], [1.766, 2.198, 15.049], [7.402, 9.136, 13.101], [-0.099, 8.152, 21.536], [7.012, 8.198, 19.433], [2.01, 0.474, 18.425], [3.543, 3.491, 19.529], [5.157, 5.31, 23.546], [-0.098, 2.902, 21.541], [0.517, 9.76, 14.837], [5.415, 0.554, 13.87], [5.155, 1.494, 22.022], [8.655, 2.867, 23.494], [1.652, 8.118, 23.492], [5.154, 0.058, 23.549], [1.655, 0.06, 23.55], [3.404, 0.379, 21.73], [6.904, 2.902, 21.538], [3.344, 2.374, 17.851], [8.604, 5.594, 18.371], [6.869, 2.927, 19.304], [-0.038, 3.065, 19.416], [3.251, 7.982, 19.258], [5.37, 4.417, 19.303], [4.772, 2.155, 11.767], [-0.096, 9.407, 23.121], [6.905, 9.406, 23.119], [8.655, 10.557, 23.551], [4.537, 4.816, 12.017], [2.972, 10.43, 16.482], [5.164, 7.247, 19.859], [8.445, 0.281, 17.88], [8.602, 6.928, 19.964], [6.905, 0.377, 21.732], [1.424, 5.779, 17.828], [5.321, 5.761, 17.725], [8.654, 8.115, 23.488], [0.039, 8.44, 19.499], [1.844, 4.408, 16.28], [6.906, 4.16, 23.119], [5.147, 1.994, 19.934], [8.653, 5.309, 23.548], [8.782, 9.37, 16.281], [-0.095, 4.159, 23.125], [1.681, 1.75, 19.947], [5.153, 2.87, 23.49], [4.532, 7.679, 17.371], [-0.095, 0.376, 21.731], [-0.094, 5.624, 21.732], [1.653, 2.869, 23.496], [8.656, 6.743, 22.019], [3.396, 8.154, 21.536], [8.718, 1.625, 19.577], [3.403, 5.628, 21.731], [3.474, 10.619, 13.338], [1.573, 4.281, 19.405], [7.0, 2.92, 15.773], [4.947, 4.489, 16.175], [6.616, 9.718, 18.123], [5.673, 9.823, 15.315], [8.713, 9.418, 19.412], [9.551, 4.376, 15.01], [1.728, 9.487, 19.814], [0.163, 8.493, 16.435], [0.196, 9.968, 17.889], [3.424, 3.197, 16.023], [2.175, 0.269, 14.714], [3.855, 9.91, 18.756], [-0.317, 4.442, 17.715], [8.631, 4.165, 19.753], [1.827, 6.106, 13.02], [7.18, 1.458, 14.003], [8.726, 10.428, 14.378], [6.949, 1.733, 17.597], [9.065, 1.7, 15.966], [0.053, 5.839, 13.946], [4.876, 9.6, 17.07], [0.545, 6.738, 15.622], [0.107, 3.08, 16.093]]}, "run_times": ["melt and quench of 2 cells with the learned potential PET-MAD, 64 runs (167 atoms): 2,192 to 5,399 s each on 4 vCPUs (AMD EPYC, Intel Xeon).", "r²SCAN relaxation, 127 runs (167 atoms): 117 to 1,279 s each on 16 vCPUs (AMD EPYC, Intel Xeon).", "HSE06 single point, 4 runs (167 atoms): 496 to 995 s each on 16 vCPUs (AMD EPYC, Intel Xeon)."]}